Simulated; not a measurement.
{"formula": "Zr2Rh2In", "space_group": "P4/mbm", "property": "Bader charges", "method": {"name": "r²SCAN, with Bader's analysis of the density", "program": "our DFT code", "known_error": "In our tests on over 100 crystals, our DFT code's and VASP's mean charges of an element differed by 0.01 e in the median, and by about 0.3 e at most, in perchlorates, where our DFT code's match a calculation with all the electrons."}, "notes": ["A Bader charge is not an oxidation state: in a salt it's usually smaller, and in an alloy it also counts how the atoms share the space.", "Our own script averages the atoms' charges, and gives any maximum of the density on a bond between two like atoms of a non-metal or metalloid to those atoms.", "Electrons between the atoms, as in an electride, count as an atom's unless the density has a maximum there."], "structure": {"cell": {"a": 7.533, "c": 3.29}, "sites": [["Zr", "4g", 0.1672, 0.6672, 0], ["Rh", "4h", 0.3681, 0.8681, 0.5], ["In", "2b", 0, 0, 0.5]], "relaxed_in": "r²SCAN", "starting_structure": "a calculated one from the Open Quantum Materials Database"}, "values": {"mean_charges_e": {"Zr": 1.61, "Rh": -1.5, "In": -0.21}, "mean_basin_volumes_Å3": {"Zr": 13.8, "Rh": 21.7, "In": 22.3}}, "ground_state": {"method": "r²SCAN", "program": "our DFT code", "energy_above_hull_meV_per_atom": 7, "magnetic_order": "none"}, "run_times": {"this_property": ["Our DFT code, r²SCAN single point with Bader charges (10 atoms, 500 k-points): 28 s on 4 vCPUs (AMD EPYC)."]}}